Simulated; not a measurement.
{"formula": "HfO2", "space_group": "Pca2_1", "property": "point defect", "of": {"defect": "Na on Hf's site"}, "method": {"name": "r²SCAN supercell at one k-point, searched from several starting structures in PBEsol, relaxed in VASP, given its energies by single points in our DFT code, corrected for its size, and set against HSE06's band edges, with VASP's changes of energy in a larger supercell of 192 atoms", "program": "VASP 6.6.1 for the supercells' structures, with our DFT code for their energies, our DFT code for the band edges and the permittivity, and pydefect 0.10.1 for the correction", "known_error": "This sort of defect wasn't checked systematically, but donors' levels deeper than 0.1 eV were 0.4 eV from measured ones on average, and anion vacancies' 0.6 eV, and localised holes were up to 0.8 eV too deep; formation energies were 0.5 eV off for Schottky and Frenkel pairs, nearly all in halides, and a like calculation of neutral oxygen vacancies was 0.8 eV off; those tests had no larger supercell. All those tests but the oxygen vacancies' had VASP's energies for the supercells, and not our DFT code's. The cells weren't relaxed again in our DFT code, which would usually change the energies only slightly. A capture's relaxation and emission peak are more sensitive to that."}, "notes": ["Charges from +1 to −3 were calculated, in a supercell of 96 atoms whose images lie 10.5 Å apart. There, at one mean-value k-point, away from Γ, VASP relaxed 53 defect structures with PBEsol, and then, with r²SCAN, the best at each charge that the defect held. A relaxation stops, often at its first step in the second functional, once it is predicted to gain under 4 meV more in the first or 8 meV in the second, and that gain is counted. One that runs out of steps may have up to 50 meV left. The size correction (after Kumagai and Oba) uses a static permittivity of 19 to 24 by axis.", "The remaining notes are on the crystal's structure and ground state.", "The gap in r²SCAN is typically 20 to 30% too narrow, by our tests."], "caution": "Some of these results are doubtful; see the notes after them.", "structure": {"cell": {"a": 5.247, "b": 5.031, "c": 5.06}, "sites": [["Hf", "4a", 0.0325, 0.233, 0], ["O", "4a", 0.133, 0.43, 0.3602], ["O", "4a", 0.2321, 0.9611, 0.7499]], "relaxed_in": "r²SCAN", "starting_structure": "a calculated one from the Materials Project"}, "values": {"host_band_gap_eV": 6.08, "stable_charges": [0, -1, -2, -3], "further_charges_may_be_stable": true, "transition_levels": [{"charges": "0/-1", "above_valence_band_eV": null, "below_conduction_band_eV": null}, {"charges": "-1/-2", "above_valence_band_eV": null, "below_conduction_band_eV": null}, {"charges": "-2/-3", "above_valence_band_eV": 1.5, "below_conduction_band_eV": 4.59, "kind": "hole localised at the defect"}], "formation_energy_with_fermi_level_at_valence_band_top_eV": {"0": null, "-1": 6.1, "-2": 7.36, "-3": 8.85}, "formation_energy_with_fermi_level_in_mid_gap_eV": -0.27, "growth_for_these_energies": {"favours_the_defect": "most", "chemical_potentials_from_elements_at_0_K_eV": {"Na": -2.32, "Hf": -9.14}, "in_equilibrium_with": ["O₂ gas at 1000 K and 1 bar", "solid Na₂HfO₃ (structure by analogy)"]}, "unpaired_electrons": {"-1": 0, "-2": 1, "-3": 0}, "capture_of_a_carrier": {"charge_before": -2, "captures": "electron", "zero_phonon_line_eV": 4.59, "relaxation_energy_eV": 1.33, "mean_phonon_energy_meV": 53, "huang_rhys_factor": 25.0, "classical_barrier_to_nonradiative_capture_eV": 2.01, "emission_peak_if_radiative_eV": 3.26, "emission_width_at_300_K_eV": 0.71}}, "ground_state": {"method": "r²SCAN", "program": "our DFT code", "energy_above_hull_meV_per_atom": 20, "magnetic_order": "none"}, "notes_on_the_results": {"notes": ["Aligned by the mean electrostatic potential, HSE06's valence-band top lies 0.71 eV below r²SCAN's, and its conduction-band bottom 0.47 eV above r²SCAN's, whose gap is 4.90 eV with the supercell's settings. These values leave out spin–orbit coupling, which narrows the ground state's gap by 0.05 eV. Unless it is said below, a deep level stays put while those edges move, so its depth changes by that edge's shift.", "The formation energies and levels are from single points in our DFT code with r²SCAN, at the same k-point, on the structures that VASP relaxed: the perfect cell's and the defect's at charges of +1, 0, −1, −2 and −3, and also as the trapped hole distorts it. The elements' energies are our DFT code's too, as the chemical potentials are. The structures, the spins, the orbitals that decide which states count, the band masses, the changes in the larger supercell and the relaxation that follows a capture are VASP's. So are r²SCAN's own gap and band edges above, and the energy by which the perfect crystal traps a carrier, which therefore compares only roughly with the energies here.", "With r²SCAN, VASP also relaxed the states that are stable or nearly so in a larger supercell, of 192 atoms whose images lie 14.3 Å apart, and corrected them likewise. That changed their energies by −0.02 eV at −1, −0.05 eV at −2, +0.03 eV at −2 with the hole trapped and +0.05 eV at −3. The results include those changes, while the structures, the relaxation that follows a capture and any other state's energy are the first cell's. Counting from the valence-band top, the first cell alone gave (0/−1) not settled; (−1/−2) unsettled at 1.21 eV; (−2/−3) at 1.47 eV.", "The level (0/−1) isn't settled: at a charge of 0, its hole might trap itself in so polar a crystal, and no distortion that would trap it was calculated. The level (−1/−2) isn't settled, since if the localised hole comes out too deep, it comes out too near the valence band. The crossing (−1/−3) doesn't depend on that, and lies 1.38 eV above the valence-band top. At the level (−2/−3) the hole is localised on a single O (one with 2 Hf and 1 Na neighbours). Its energy is taken from the orbital that it empties, in the distorted cell with that orbital filled, since r²SCAN would spread it out, and moves with the valence-band top from r²SCAN to HSE06. It isn't known whether the defect can turn positive.", "At a charge of −3, it has 7 O at 2.18 to 2.47 Å, where Hf had 7 O at 2.03 to 2.24 Å. At a charge of −1, it has 7 O at 2.07 to 2.41 Å, where Hf had 7 O at 2.03 to 2.24 Å, and one O atom has moved 0.9 Å off its site, and two O have formed a bond of 1.51 Å. At a charge of −2 the defect has the localised hole. 74% of its orbital is on one O, with 7% on another O nearby. The first O's 2 bonds to Hf, of 1.98 Å, lengthen by 0.17 Å, and its bond to Na, of 2.18 Å, hardly changes.", "At a charge of −2 the defect can capture an electron from the conduction-band bottom, which frees 4.59 eV. The atoms then move, by 2.9 amu^½ Å in mass-weighted distance, and give 1.33 eV to phonons, so the emission peaks at 3.26 eV. Of that relaxation, 0.38 eV is the correction for the cell's size, mostly for the ions' polarisation beyond it. The motion and its forces are only those within the cell. By the forces that set off that motion, the phonons' mean energy is 53 meV, and so the Huang–Rhys factor is 25. That makes the band 0.62 eV wide at half its height in the cold, and 0.71 eV at 300 K. The two states' parabolas cross 2.0 eV up, which is the classical barrier to capture without light. Any error in HSE06's gap passes into these energies. Stiff modes rule the phonons' mean energy, so the Huang–Rhys factor is a lower bound. The electron is taken from its band's edge, though by this method it first traps itself in this crystal, by 0.36 eV, which would lower the zero-phonon line by as much. In our tests in GaN, this method's emission peaks were 0.15 to 0.9 eV too low.", "These further numbers aren't settled. States at a charge of +1 and 0 aren't counted, since this method can't put a further, loosely held hole on the same footing as the trapped first one. If they are counted, then by r²SCAN's own states, at +1, 0, −1, −2 and −3, without the trapped one, the metastable (0/−1) lies 0.18 eV above the valence-band top, and (+1/−1) lies 0.97 eV above the valence-band top. A carrier in a wide orbital is counted from its band edge there, and moves with it from r²SCAN to HSE06. The energy of so spread a hole depends on the cell. At its one k-point, the perfect crystal's highest filled level lies 0.10 eV below the valence-band top.", "By this method a hole also traps itself in the perfect crystal, by 0.57 eV, so no more than the rest of its depth binds it to the defect.", "These numbers aren't settled, and are only for information. With the Fermi level at the valence-band top, the formation energy came out at 6.04 eV or less at a charge of 0. A bound isn't a run's energy, but that of the next charge with a weakly bound carrier added. Counted from the valence-band top, the runs put the level (−1/−2) at 1.26 eV.", "O₂ is taken as no richer than at 1000 K and 1 bar, and all else is at 0 K. With the Fermi level less than 3.13 eV below the conduction-band bottom its energy is below zero, so it would form until it had pushed the Fermi level back.", "The charge −2 is stable by only 0.12 eV, which is within this method's error, so it may not be stable at all. This Na has no valence electron left to give once the defect's charge is −3, so at −1 the further holes are on the host's atoms. Only the nearest neighbours are listed, so longer bonds may be left out. HSE06 often makes so wide a gap too narrow, by a few tenths of an eV or, in the widest, by over 2 eV, so levels may lie further from one edge or both than is given, and one just inside the true gap may be missed. The edges' error also passes into the formation energies of charged states, and of those with a shallow or localised carrier.", "The functionals r²SCAN and DD-RSH-CAM agree that this defect can turn negative (an acceptor level), but not on whether it can also turn positive (a donor level): in r²SCAN it is stable at a charge of 0, −1, −2 and −3; in DD-RSH-CAM at +1, 0, −1 and −3. A level counts here however deep it is, and needn't dope the crystal. In r²SCAN a state at a disputed charge isn't counted, so that difference may not be real. Further charges may be stable in each. The defect has no settled list of charges in HSE06. The one level that can be compared is (−1/−3): HSE06 and DD-RSH-CAM put it 25% and 31% of the way up their gaps, and differ by 6% of the gap. Levels that aren't settled in r²SCAN or HSE06 are left out of this comparison, and the functionals may differ more on those. These results aren't independent: each hybrid starts from r²SCAN's structures and spins and tries no other charge, and r²SCAN takes HSE06's band edges. The programs differ too, since r²SCAN's energies are our DFT code's and a hybrid's are VASP's, which can account for part of any disagreement. In r²SCAN, the two programs put this defect's levels up to 0.05 eV apart, or 0.8% of the gap.", "The remaining notes are on the crystal's structure and ground state.", "The crystal lies 20 meV per atom above another structure of this formula, a measured one (COD 1528988) in space group P2_1/c."]}, "run_times": {"this_property": ["Our DFT code, r²SCAN single point, 8 runs: from 13 s (12 atoms, 96 k-points) to 2.5 min (96 atoms, 1 k-point, spin-polarised, charged cell) on 4 vCPUs, summing to 14 min.", "Our DFT code, HSE06 single point with band energies (12 atoms, 36 k-points, bands at 10 k-points): 60 s on 16 vCPUs (AMD EPYC).", "Our DFT code, r²SCAN single point with band energies, 2 runs (12 atoms, 128 k-points): 17 s (bands at 4 k-points) and 42 s (bands at 18 k-points) on 4 vCPUs.", "Our DFT code, r²SCAN DFPT Γ-point phonons, permittivity and Born charges with their ground state (12 atoms, 96 k-points, further k-points of its own for the field's response): 32 s on 16 vCPUs (AMD EPYC).", "pydefect, finite-size charge corrections, 69 runs: 2 to 5 s each on 4 vCPUs, summing to 2.7 min.", "Its runs, timed or not, include those on the perfect crystal, and any on an element, but not those behind its hull of competing phases."]}}